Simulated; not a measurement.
{"film": "amorphous In–Ga–Zn oxide (In:Ga:Zn = 5:1:6)", "defect": "one added H", "method": "Plane-wave PAW DFT in VASP 6.6.1, with the potentials In_d, Ga_d_GW, Zn, O and H, at 450 eV, in a periodic amorphous cell of about 72 metal atoms, made self-consistent at the one k-point (¼, ¼, ¼). Each run begins with a rough one in PBEsol, which in a charged cell gives a BRMIX warning, as it starts from neutral atoms. Every run is a single point at a structure that r²SCAN relaxed in our DFT code, in a cell that a learned potential had quenched. A defect's structure is a minimum from a search about one site. It needn't be the lowest there, nor its charge the stable one. The cell has one defect for about 100 O, and a uniform background cancels any charge. Its O are matched to the perfect film's by the least movement, which also names any vacant site, and a distance from the defect is from the nearest of that site and its H. r²SCAN and LAK are meta-GGAs, and HSE06 is a screened hybrid. A shift is a core electron's binding energy, as XPS sees it, less its element's mean in the perfect cell. An initial-state shift has no hole, and is that of the depth of r²SCAN's 1s level, for the metals too. A shift with the hole comes from the cost in total energy of taking an electron from one atom's O 1s, In 3d, Ga 2p or Zn 2p shell and out of the cell, while the valence electrons relax, without spin, and the atoms and the other core electrons are held. That cost less the 1s level's depth is set against its mean over eight O, or two atoms of that metal, drawn at random from the perfect cell, and the difference is added to the initial-state shift. A defect's cell is aligned with the perfect one on the levels of the half of the atoms that lie furthest from the defect. The atoms described are any hydroxyl's O, the nearest metal to any H on metal and, where electrons are trapped, the nearby metal or pair of metals whose spheres gain most s electrons in r²SCAN. Beside an H, those must also match the metals that hold the electrons in our DFT code. If that leaves no O or no metal, the most changed one is added, which is that within 4 Å whose 1s level the defect moves most, up or down. In, Ga and Zn count as bonded to O within 2.65, 2.35 and 2.5 Å, and to H within 2.45, 2.2 and 2.25, and H to O within 1.3.", "film's_making": "The film is modelled by 7 cubic, periodic and stoichiometric cells of 162 atoms, with no surface and no hydrogen of their own. A learned potential cooled each from a melt, at 10 K/ps from 1,900 to 700 K, at no pressure. 1 more of this film's cells was dropped for beginning to crystallise. r²SCAN relaxed the cells to zero pressure, though a cube keeps a shear stress of about 1 GPa, and aged them: it put a vacancy (neutral, and +2) or a proton at each O, or a hydride beside each metal atom, relaxed, undid that and relaxed again, and kept any form that was over 0.04 eV lower with no O–O or metal–metal bond. A wider search can still find lower ones. A sputtered or ALD film isn't made so, and its structure may differ.", "known_errors": "An initial-state shift can have the wrong sign beside a defect: in our first 450 or so defects, r²SCAN's hole added 0.4 to 1.0 eV at a hydroxyl, and took 0.3 to 1.0 eV from a metal with trapped electrons, 0.2 ± 0.1 from a hydride's metal and 0.1 ± 0.2 from an O beside a vacancy. Beside a charged defect that was alone, with no free carriers, the shifts would be roughly 0.2 eV higher for each positive charge and lower for each negative one, which can be 100% of them, and that isn't added. The few drawn atoms leave the zero of the shifts with a hole unsure by about 0.04 eV, or 8% of a shift of 0.5 eV. In five defects' cells, a cutoff of 600 eV or four k-points moved r²SCAN's shifts by at most 0.01 eV, or 2% of their mean size. Between gases, such shifts were within about 5% of those of PySCF with all electrons, though each metal had only two or three gases. No larger cell was tried, and no second code has repeated a film.", "lab_check": "Against hydroxyls' measured O 1s shifts in eight crystalline hydroxides and oxyhydroxides, r²SCAN's were 14% (0.16 eV) off on average, mostly too small, which passes our bar of 25%. LAK's and HSE06's were 12% off. In amorphous InGaZnO₄, ZnGa₂O₄ and ZnAl₂O₄, seven separations of O 1s from a metal's line, less the same in that metal's own oxide, were 92% (0.23 eV) off in r²SCAN, which misses that bar, though the sources themselves scatter by 0.1 to 0.3 eV. The shifts of metal–metal bonds in GaSe and InSe had the right sign and were 33% too small, but are too few for a test. No shift at a vacancy or a hydride was checked.", "series": "XPS shifts: added H atoms in amorphous In–Ga–Zn oxide (In:Ga:Zn = 5:1:6)", "cell": {"name": "cell 1, site 137", "atoms_with_no_defect": "In30 Ga6 Zn36 O90", "side_Å": 12.66, "film's_density_g/cm³": 6.14}, "charge": "−1", "hydrogen_is": "H on metal", "atoms_within_4_Å_of_the_defect_or_described_below,_by_their_numbers_in_this_cell,_xyz_in_Å": "H 162: 0.00 0.00 0.00; In 27: 1.48 -0.57 0.97; Zn 67: -1.15 1.38 -0.53; O 81: -0.51 -2.04 1.01; Zn 71: 1.43 -0.15 -1.95; In 28: -1.41 -1.84 -0.90; O 97: 0.04 2.47 0.57; O 137: 0.21 1.42 -2.09; O 127: 2.36 0.86 -0.41; O 89: -2.52 -0.04 -0.80; O 141: 0.40 -1.88 -1.96; O 99: 1.17 0.46 2.82; Ga 33: -1.84 -1.40 2.15; Zn 70: 1.58 2.48 -1.20; Zn 64: 0.78 2.24 2.27; O 95: 2.74 -1.85 -0.34; O 107: -2.80 0.14 1.98; O 148: 2.23 -1.92 2.54; O 112: -2.48 3.04 -0.42", "about_this_form": ["This form came from a search for H on metal, which usually isn't the lowest at this charge: in r²SCAN a hydroxyl beside a metal–metal bond is often lower."], "atoms": [{"line": "O 1s of atom 81", "is": "the most changed O within 4 Å", "neighbours_(and_how_many_O_each_metal_has)": "Ga at 1.86 Å (4 O), In at 2.12 Å (5 O), In at 2.28 Å (6 O), In at 2.47 Å (5 O)", "from_the_defect_Å": 2.33, "in_the_perfect_film": "Ga at 1.87 Å (4 O), In at 2.15 Å (5 O), In at 2.24 Å (5 O), In at 2.61 Å (6 O)", "moved_from_there_Å": 0.58, "initial-state_shift_in_r²SCAN_eV": 0.17, "of_which_the_change_from_the_perfect_film_eV": -0.45, "shift_with_the_hole_eV": {"r²SCAN": 0.17, "LAK": 0.2, "HSE06": 0.19}}, {"line": "In 3d of atom 27", "is": "the nearest metal to an H on metal", "neighbours": "O at 2.14, 2.18, 2.20, 2.22 and 2.47 Å; H at 1.86 Å; nearest metal Zn at 2.96 Å", "from_the_defect_Å": 1.86, "in_the_perfect_film": "O at 2.10, 2.10, 2.17, 2.18 and 2.24 Å; nearest metal Zn at 3.12 Å", "moved_from_there_Å": 0.29, "initial-state_shift_in_r²SCAN_eV": 0.11, "of_which_the_change_from_the_perfect_film_eV": -0.11, "shift_with_the_hole_eV": {"r²SCAN": -0.13, "LAK": -0.11, "HSE06": -0.17}}], "other_atoms_within_4_Å": {"columns": "the atom (and its neighbours), its distance from the defect in Å, its initial-state shift in r²SCAN, and the change in that from the perfect film, in eV", "rows": ["Zn 67 (4 O and 1 H, was 5 O) 1.87 -0.11 0.19", "Zn 71 (4 O) 2.42 0.01 0.01", "In 28 (5 O) 2.49 0.34 0.00", "O 97 (InZn3) 2.53 -0.74 -0.07", "O 137 (InZn3) 2.53 -0.45 -0.02", "O 127 (InZn3) 2.54 -0.44 -0.38", "O 89 (In3Zn) 2.64 0.16 0.01", "O 141 (In3Zn) 2.74 0.34 -0.07", "O 99 (InZn3) 3.09 -0.05 -0.09", "Ga 33 (4 O) 3.15 -0.01 -0.20", "Zn 70 (5 O) 3.18 -0.44 -0.10", "Zn 64 (4 O) 3.28 -0.29 -0.11", "O 95 (In3Zn) 3.32 -0.27 -0.13", "O 107 (In2Ga, was In3Ga) 3.43 -0.10 -0.04", "O 148 (In3Zn) 3.88 -0.38 -0.19", "O 112 (In2Zn2) 3.94 -0.17 0.11"]}, "initial-state_shifts_in_r²SCAN_of_the_cell's_90_O": {"mean_change_from_the_perfect_film_of_the_11_within_4_Å_eV": -0.12, "greatest_eV": {"here": 1.03, "at_the_same_sites_in_the_perfect_film": 1.07}, "number_over_+0.8_eV": {"here": 1, "at_the_same_sites_in_the_perfect_film": 1}}, "rough_addition_to_the_shifts_beside_the_defect_if_it_were_alone,_with_no_background_or_free_carriers,_as_a_point_charge_in_the_film's_calculated_static_permittivity_eV": -0.19, "mean_seconds_for_one_hole_on_16_vCPUs,_with_the_last_two_starting_from_r²SCAN's_orbitals": {"the start in PBEsol": 234, "r²SCAN": 431, "LAK": 550, "HSE06": 2624}, "run_times": ["r²SCAN ground state, with core levels and field gradients, in VASP, 2 runs (162 to 163 atoms): 756 to 776 s each on 16 vCPUs (AMD EPYC).", "single points with a core hole in r²SCAN, then LAK, then HSE06, in VASP, 2 runs (163 atoms): 2,967 to 4,714 s each on 16 vCPUs (AMD EPYC, Intel Xeon).", "LAK ground state, with core levels and field gradients, in VASP (163 atoms): 697 s on 16 vCPUs (AMD EPYC).", "HSE06 ground state, with core levels and field gradients, in VASP (163 atoms): 3,563 s on 16 vCPUs (AMD EPYC)."]}